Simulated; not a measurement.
{"formula": "AlRhO3", "space_group": "P6_3/mmc", "property": "surface energy and band edges", "of": {"face": "(1 0 -1 1)", "terminations": ["2 O, with Al (out of AlO) at 0.43 Å and Rh at 0.65 Å beneath it as cut", "O (out of AlO), with Rh at 1.10 Å beneath it as cut"]}, "method": {"name": "r²SCAN on a slab", "program": "dft"}, "notes": ["The cut isn't flat, but goes round some atoms.", "The slab's two sides differ, so its energy and stress are their means, and any pair of numbers is in the order of the terminations.", "The slab is bare and stoichiometric. A learned potential (PET-OMat) chose its cut.", "The remaining notes are on the crystal's structure and ground state.", "In our tests on compounds of Rh, Ir, Pd, Pt or Au with oxygen or a halogen, the gap in r²SCAN was typically 30 to 50% narrower than HSE06's, which may itself be too wide."], "caution": "Some of these results are doubtful; see the notes after them.", "structure": {"cell": {"a": 3.116, "c": 11.757}, "sites": [["Al", "2c", "1/3", "2/3", 0.25], ["Rh", "2a", 0, 0, 0], ["O", "2b", 0, 0, 0.25], ["O", "4f", "1/3", "2/3", 0.0861]], "relaxed_in": "r²SCAN", "starting_structure": "a calculated one from the Materials Project", "slab": {"atoms": 60, "thickness_A": 15.8, "surface_cell": {"a": 3.12, "b": 12.16, "gamma": 82.6}}}, "values": {"mean_surface_energy_J_per_m2": null, "ionisation_energy_eV": null, "electron_affinity_eV": null}, "ground_state": {"method": "r²SCAN", "program": "dft", "energy_above_hull_meV_per_atom": 39, "magnetic_order": "none"}, "notes_on_the_results": {"notes": ["As cut, the slab has an electric field inside, from a polar cut or from charge that passes between its sides, and it wasn't relaxed. Another termination of this face needn't have one. Such a field tilts a slab's levels, and makes its energy depend on its thickness. So its figures are unreliable, and none is given as a value.", "The cut breaks 10.6 Rh–O (2.06 Å) and 8.0 Al–O (1.80 to 1.93 Å) bonds per nm², for the two new faces together.", "The remaining notes are on the crystal's structure and ground state.", "The crystal lies 39 meV per atom above another structure of this formula, one from our own calculations in space group P6_3/mmc too but with its atoms arranged differently."], "on_the_method": {"known_error": "None applies, since it gives no value."}}, "run_times": {"this_property": ["The learned potential PET-OMat, first guess at the structure, which DFT may not use (10 atoms): 9 s on 4 vCPUs (AMD EPYC).", "The learned potential PET-OMat, screening and relaxations of candidate slabs, 3 runs (at most 128 atoms): from 58 s (1 face) to 5.3 min (13 faces) on 16 vCPUs, summing to 8.4 min.", "r²SCAN single point, 8 runs: from 6 s (10 atoms, 147 k-points) to 2.2 min (10 atoms, 2,250 k-points) on 4 vCPUs (Intel Xeon), summing to 5.9 min.", "r²SCAN single point, 7 runs (cell with vacuum): from 16 s (80 atoms, 6 k-points) to 5.4 min (60 atoms, 90 k-points) on 16 vCPUs (Intel Xeon), summing to 11 min.", "r²SCAN single point, 5 runs: from 10 s (10 atoms, 1,944 k-points) to 19 s (20 atoms, 28 k-points, cell with vacuum) on 4 vCPUs, summing to 67 s.", "r²SCAN relaxation in a fixed cell, 5 runs (cell with vacuum): from 14 s (40 atoms, 18 k-points, 5 steps) to 2.2 min (120 atoms, 8 k-points, 7 steps) on 16 vCPUs (Intel Xeon), summing to 5.0 min.", "r²SCAN single point with band energies, 3 runs (cell with vacuum): from 37 s (40 atoms, 28 k-points, bands at 37 k-points) to 2.3 min (120 atoms, 15 k-points, bands at 17 k-points) on 16 vCPUs (Intel Xeon), summing to 4.0 min.", "r²SCAN single point with band energies, 2 runs (10 atoms, bands at 1 k-point): 7 s (128 k-points) and 7 s (98 k-points) on 4 vCPUs (Intel Xeon).", "HSE06 single point with band energies (10 atoms, 128 k-points, bands at 6 k-points): 13 s on 16 vCPUs (Intel Xeon).", "HSE06 single point, 3 runs (cell with vacuum): from 29 s (20 atoms, 12 k-points) to 3.1 min (80 atoms, 6 k-points) on 16 vCPUs (Intel Xeon), summing to 4.9 min.", "r²SCAN relaxation in a fixed cell (20 atoms, 18 k-points, cell with vacuum, 5 steps): 17 s on 4 vCPUs (AMD EPYC).", "Together these used 9.5 vCPU-hours.", "These runs were for 5 cuts of its faces together."]}}